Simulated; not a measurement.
{"formula": "Ni5Pt3", "space_group": "P4/mmm", "property": "magnetic moments under pressure", "method": {"name": "r²SCAN, from cells of slightly less and more volume with the shape and atoms relaxed, at 0 K", "program": "dft", "known_error": "In our tests of r²SCAN on three strongly magnetic metals, the net moment's fall with pressure was within 12% of the measured one in two of them, but three times too small in YFe₂, and in 29 crystals whose d ln m/d ln V was 1 or more, another meta-GGA found no magnetic order in half, and typically differed by a factor of two in the rest."}, "notes": ["The values leave out spin–orbit coupling.", "The remaining notes are on the crystal's structure and ground state.", "r²SCAN can give a metal moments that are too large, or that the real one lacks, and can choose the wrong order."], "caution": "The crystal's structure or ground state is in some doubt; see the notes after the results.", "values": {"log_moment_slope_with_log_volume": 1.33, "hydrostatic_bulk_modulus_GPa": 224}, "structure": {"cell": {"a": 2.68, "c": 13.931}, "sites": [["Ni", "1a", 0, 0, 0], ["Ni", "2g", 0, 0, 0.2601], ["Ni", "2h", 0.5, 0.5, 0.37], ["Pt", "1b", 0, 0, 0.5], ["Pt", "2h", 0.5, 0.5, 0.1299]], "relaxed_in": "r²SCAN", "starting_structure": "a calculated one from the Alexandria database"}, "ground_state": {"method": "r²SCAN", "program": "dft", "energy_above_hull_meV_per_atom": 37, "magnetic_order": "ferromagnetic"}, "notes_on_the_results": {"notes": ["With 2% less and more volume (steps of 0.02 in ln V), and the shape and atoms relaxed, in the same magnetic order, the pressure changes by +4.75 and −4.21 GPa, which is a bulk modulus of 224 GPa. Each 1% of volume changes a by 0.23% and c by 0.54%.", "The integral of the spin density's size, which is 0.73 μB per atom, changes by −2.25% when squeezed and by +3.08% when stretched, so d ln m/d ln V is 1.33. The net moment changes by −0.102 and +0.146 μB per formula unit.", "The remaining notes are on the crystal's structure and ground state.", "Another structure of this formula, one from Alexandria in space group Cmmm, lies 23 meV per atom below the crystal."]}, "run_times": {"this_property": ["r²SCAN relaxation in a fixed cell, 5 runs (8 atoms, 900 k-points, spin-polarised): from 19 s (1 step) to 49 s (6 steps) on 16 vCPUs (AMD EPYC), summing to 2.5 min."]}}